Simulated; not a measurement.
{"formula": "Mg3FePt12", "space_group": "P4/mmm", "property": "electric field gradients and quadrupole couplings", "method": {"name": "r²SCAN", "program": "dft", "known_error": "These runs use the DFT code's usual PAW data, as the ground state did."}, "notes": ["The gradients are for atoms at rest. Vzz is the tensor's principal value of largest size. A coupling is the size of eQVzz/h, for the isotope's tabulated quadrupole moment Q (Stone, IAEA, INDC(NDS)-0833, 2021). A site's number counts its element's sites in the structure's order.", "Spin–orbit coupling is left out, which can move the gradients at and beside Pt. In our tests it moved some heavy elements' by next to nothing, and Bi's in Bi₂Se₃ by over half.", "The gradients are those of the magnetic state, whose order, uneven filling of the orbitals or slight distortion can give a site a gradient or an asymmetry that the structure's symmetry forbids. Where it makes a site's atoms differ, the largest is given. An NQR line leaves out the hyperfine field of that order, which would split it.", "The remaining notes are on the crystal's structure and ground state.", "r²SCAN puts the magnetic metals Cr, Fe and Co too low in energy beside many of their compounds, so one that has been made can seem unstable, most of all where that element is among its competing phases.", "r²SCAN can give a metal moments that are too large, or that the real one lacks, and can choose the wrong order."], "caution": "Some of these results are doubtful; see the notes after them.", "values": {"sites": {"Mg1": {"Vzz_1e21_V_per_m2": 0.01}, "Mg2": {"Vzz_1e21_V_per_m2": 0.06, "asymmetry": 0.0, "isotope": "25Mg", "quadrupole_coupling_size_MHz": 0.291, "highest_NQR_line_MHz": 0.087}, "Fe": {"Vzz_1e21_V_per_m2": null}, "Pt1": {"Vzz_1e21_V_per_m2": -7.66, "asymmetry": 0.0, "Vzz_axis": "along c"}, "Pt2": {"Vzz_1e21_V_per_m2": -6.2, "asymmetry": 0.0, "Vzz_axis": "along c"}, "Pt3": {"Vzz_1e21_V_per_m2": -7.29, "asymmetry": 0.0, "Vzz_axis": "along c"}, "Pt4": {"Vzz_1e21_V_per_m2": -7.59, "asymmetry": 0.06, "Vzz_axis": "at right angles to c"}, "Pt5": {"Vzz_1e21_V_per_m2": -6.71, "asymmetry": 0.04, "Vzz_axis": "at right angles to c"}}}, "structure": {"cell": {"a": 3.92, "c": 15.654}, "sites": [["Mg", "1a", 0, 0, 0], ["Mg", "2g", 0, 0, 0.251], ["Fe", "1b", 0, 0, 0.5], ["Pt", "1c", 0.5, 0.5, 0], ["Pt", "1d", 0.5, 0.5, 0.5], ["Pt", "2h", 0.5, 0.5, 0.2519], ["Pt", "4i", 0, 0.5, 0.1257], ["Pt", "4i", 0, 0.5, 0.3788]], "relaxed_in": "r²SCAN", "starting_structure": "a calculated one from the Alexandria database"}, "ground_state": {"method": "r²SCAN", "program": "dft", "energy_above_hull_meV_per_atom": 1, "magnetic_order": "antiferromagnetic", "kind_of_order_is_decided_in_this_method": false}, "notes_on_the_results": {"notes": ["In 10²¹ V/m², Vzz comes out as −0.14 (asymmetry 0.00) at Fe. That isn't given as a value, since it changes much with the k-points.", "By Löwdin's projections in the DFT code, Pt1's d orbitals hold 9.08 electrons, and dxy + dx²−y² − (dxz + dyz)/2 − dz² is +0.15, with z along the axis of Vzz; Pt3's d orbitals hold 9.10 electrons, and dxy + dx²−y² − (dxz + dyz)/2 − dz² is +0.14, with z along the axis of Vzz; Pt4's d orbitals hold 9.09 electrons, and dxy + dx²−y² − (dxz + dyz)/2 − dz² is +0.14, with z along the axis of Vzz. These counts move charge from anions to cations, so they compare only between sites with like neighbours, and to about 0.03 electron. A positive imbalance makes Vzz more positive, but uneven p orbitals, which aren't counted, often outweigh it.", "The gradient at Pt1, Pt2, Pt3, Pt4 and Pt5 is what is left of large parts that cancel.", "At Mg1 and Mg2, a coarser mesh of k-points may change the gradient by up to a quarter, or by 0.04 × 10²¹ V/m² where it is small.", "We haven't compared a gradient at Pt1, Pt2, Pt3, Pt4 and Pt5 with measurement, so the known error doesn't cover it.", "At Mg1 the asymmetry comes out as 0.00, and 25Mg's coupling and highest NQR line as 0.048 and 0.014 MHz. Only Vzz is given as a value, and it shows only that the gradient is near zero, since in a metal so small a one may be mostly the k-mesh's noise.", "The remaining notes are on the crystal's structure and ground state.", "The magnetic order is undecided, since the lowest states are too close to rank with confidence."]}, "run_times": {"this_property": ["r²SCAN single point with electric field gradients (32 atoms, 200 k-points, spin-polarised): 99 s on 16 vCPUs (Intel Xeon).", "r²SCAN single point with electric field gradients on a coarser k-mesh as a check, 3 runs (32 atoms, 128 k-points, spin-polarised): 2.0 to 4.1 min each on 16 vCPUs (Intel Xeon), summing to 9.6 min.", "r²SCAN search for the lowest filling of the orbitals with electric field gradients on a coarser k-mesh as a check (32 atoms, 128 k-points, spin-polarised): 3.5 min on 16 vCPUs (Intel Xeon).", "r²SCAN single point (32 atoms, 576 k-points, spin-polarised): 3.2 min on 16 vCPUs (AMD EPYC).", "Together these used 4.8 vCPU-hours."]}}